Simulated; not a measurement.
{"formula": "YHfAu6", "space_group": "Pmm2", "property": "plasma frequency and Fermi velocity", "method": {"name": "r²SCAN", "program": "The DFT code and BoltzTraP2 26.3.1", "known_error": "In our tests on 28 metals, its plasma frequencies missed the measured ones by 13% in the median and were mostly too high, most of all in the magnets Fe and FeSn, at 1.7 and 2.6 times the measured."}, "notes": ["BoltzTraP2 interpolated the bands from 1520 irreducible k-points. The sums over the Fermi surface are at 300 K, without spin–orbit coupling. The plasma frequency is Drude's, unscreened. All electrons are taken to have one mean free path λ, which isn't calculated. Correlations that make electrons heavier are left out."], "values": {"plasma_frequency_eV": 4.22, "rms_fermi_velocity_1e5_m_per_s": 6.09, "resistivity_times_mean_free_path_1e-16_ohm_m2": 18.2, "lowest_plasma_frequency_eV": 3.95, "highest_plasma_frequency_eV": 4.72, "resistivity_times_mean_free_path_along_best_axis_1e-16_ohm_m2": 14.9, "resistivity_times_mean_free_path_along_worst_axis_1e-16_ohm_m2": 21.0}, "structure": {"cell": {"a": 4.894, "b": 6.166, "c": 4.998}, "sites": [["Y", "1a", 0, 0, 0], ["Hf", "1d", 0.5, 0.5, 0.3158], ["Au", "1b", 0, 0.5, 0.0062], ["Au", "1c", 0.5, 0, 0.3346], ["Au", "2g", 0, 0.2664, 0.4971], ["Au", "2h", 0.5, 0.2584, 0.8225]], "relaxed_in": "r²SCAN", "starting_structure": "a calculated one from the Open Quantum Materials Database"}, "ground_state": {"method": "r²SCAN", "program": "dft", "energy_above_hull_meV_per_atom": 1, "magnetic_order": "none"}, "notes_on_the_results": {"notes": ["The plasma frequency is 4.72 eV along b, 3.96 along c and 3.95 along a, with a root mean square of 4.22. On their own k-mesh, these sums have 0.35 states per eV and atom at the Fermi level.", "The resistivity times λ is 14.9 × 10⁻¹⁶ Ω m² along b, 19.9 along c and 21.0 along a, with a harmonic mean of 18.2."]}, "run_times": {"this_property": ["r²SCAN single point with band energies (8 atoms, 300 k-points, bands at 96 k-points): 31 s on 4 vCPUs (AMD EPYC).", "r²SCAN single point with band energies, 7 runs (8 atoms, 300 k-points): from 17 s (bands at 240 k-points) to 28 s (bands at 760 k-points) on 16 vCPUs (AMD EPYC), summing to 2.7 min.", "BoltzTraP2, band interpolation and Boltzmann transport, 4 runs (8 atoms): from 8 s (5 bands, 96 irreducible k-points) to 19 s (6 bands, 1,520 irreducible k-points) on 4 vCPUs (AMD EPYC), summing to 48 s.", "Together these used 49 vCPU-minutes."]}}